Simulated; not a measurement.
{"material": "amorphous SiO₂/largely crystalline HfO₂ with an oxide layer of Te", "family": "dipole layers between amorphous silica and largely crystalline hafnia", "design": {"dopant": "Te", "codopant": null, "share": 50}, "added_cations_1e14_per_cm2": {"Te": 7.26}, "method": "Learned potentials made this structure. NEP89 quenched the two films, and PET-MAD relaxed them, and then, with every mass set to 25 u, melted the middle of the stack at 5000 K, held it at 3200 K for 4.5 ps, cooled it to 1400 K in 9 ps and then to 100 K, and relaxed it. r²SCAN at 500 eV (PAW, Γ point, dipole correction) then relaxed it for up to 12 steps, towards 0.12 eV/Å. Atoms tagged 0 stayed where the potentials put them, and those tagged 2 moved as one body. The undoped stacks' and crystalline oxides' values were calculated beforehand in the DFT code, with the same PAW files. A threshold shift is the vacuum step of a blank, which is the same stack with a layer of HfO₂, less this stack's.", "check_against_measurements": "This method missed its check: for six elements, differences between mean shifts were 0.32 V off, where 0.25 was allowed and predicting no change gives 0.44. That supports a large change's direction, and not its size. The other quantities are unchecked. No measured shift was compared for Te.", "limits": "There is no silicon channel, gate metal or fixed charge, and the layer was put at the interface by hand. The potentials have no explicit long-range electrostatics. PET-MAD's energies favour large dipoles more than r²SCAN's do, so it probably exaggerates differences between layers. The slab's free faces can set its gap. The melt's height is fixed by an assumed volume for each oxide, which the added thickness mostly repeats.", "note": "This is one small glass. Its step scatters from glass to glass by 0.6 to 1.2 V, depending on the layer, so only the mean of many is a prediction. A state's shares are as the DFT code divides it among the atoms, and another division would give other shares.", "zero_of_the_shifts": "The blank only adds HfO₂ to HfO₂, which should shift nothing, yet its vacuum step lies 0.26 ± 0.05 V from that of the stack with no layer, for an unknown cause. So the zero of these shifts is unsure by about that much, and those from the blank were mostly more negative than the measured ones.", "threshold_shift_of_all_cells_V": {"mean": -0.907, "standard_error": 0.072, "cells": 128, "mean_from_the_stack_with_no_layer": -0.642}, "r2SCAN": {"vacuum_step_hafnia_less_silica_eV": 0.06, "slab_gap_eV": 3.19, "highest_filled_state_shares": {"Si": 0.0, "O": 0.95, "Hf": 0.05, "Te": 0.0}, "lowest_empty_state_shares": {"Si": 0.02, "O": 0.46, "Hf": 0.01, "Te": 0.5}, "threshold_shift_V": -1.301, "largest_force_left_eV_per_angstrom": 0.106, "dopants": {"Te": {"effective_coordination_number": 3.15, "oxygen_bond_angstrom": 1.9, "share_of_its_oxygens_on_Si": 0.36, "share_of_its_oxygens_on_Hf": 0.6}}, "Si_O_Si_bridges": 43, "oxygens_on_one_Si": 10, "O_O_bonds": 0}, "structure_from_the_learned_potentials": {"cell_angstrom": [10.5, 10.5, 30.0], "elements": "Si Si O O O O Si Si O Si Si Si O O Si O O O O O Si Si Si O Si Si O O Si Si O Si O O O O O Si Si O O O O O O O O O O O Si O Si O O O Si O O O Si O O O O O O O O Si Si O O O O O Hf Hf Hf O O O Hf O O O O O Hf O Hf O Hf O O O O Hf O O Hf O Hf Hf Hf O O Hf Hf O Hf O O O O O Hf O O O O O Hf Hf Hf O Hf O Hf O O O O O O Hf O O O O O Hf O Hf O O Te O Te Te Te O Te Te O O O O Te O O Te O O O O O O", "tags": "111011101000100000101010100111110001000011100110010010100101111001100101112111111212122221212121122212221112112222121112212121122211112222221121111111111111111111111111", "positions_angstrom": [[5.732, 6.839, 13.619], [7.85, 1.298, 9.116], [1.646, 5.612, 9.405], [2.651, 1.291, 7.198], [5.032, 7.225, 15.006], [8.242, 9.634, 12.395], [4.573, 5.978, 11.007], [8.625, 1.405, 6.089], [6.31, 8.071, 12.686], [2.862, 2.906, 7.129], [1.826, 6.92, 8.482], [10.411, 3.842, 6.039], [9.437, 5.053, 14.26], [6.499, 3.457, 7.362], [7.624, 4.631, 7.406], [4.256, 3.054, 6.207], [7.015, 5.874, 6.582], [8.949, 10.359, 5.666], [7.646, 0.483, 14.924], [7.37, 8.236, 5.54], [8.518, 0.236, 13.551], [3.783, 0.12, 7.236], [2.427, 4.278, 9.84], [3.461, 9.398, 6.205], [7.718, 8.2, 11.865], [7.291, 8.768, 8.747], [8.755, 1.414, 7.732], [2.159, 3.36, 13.12], [1.274, 2.657, 12.014], [8.835, 2.496, 11.625], [8.149, 1.636, 12.807], [7.022, 4.084, 10.087], [2.096, 7.242, 5.336], [6.136, 8.044, 7.857], [7.091, 1.838, 5.603], [4.649, 6.192, 12.613], [9.135, 4.276, 6.952], [0.604, 6.722, 5.823], [6.324, 7.329, 6.393], [3.176, 3.6, 8.587], [3.818, 9.7, 20.487], [5.581, 2.175, 14.234], [6.773, 2.495, 9.571], [7.843, 4.937, 8.97], [9.776, 2.42, 5.457], [7.508, 8.153, 10.249], [1.89, 8.243, 9.45], [1.421, 3.504, 6.622], [3.222, 7.095, 7.658], [10.216, 3.013, 12.219], [3.409, 7.758, 6.18], [8.639, 8.682, 7.788], [8.552, 6.35, 13.852], [4.869, 7.239, 5.671], [3.886, 4.276, 15.139], [10.0, 7.893, 5.558], [8.78, 8.806, 6.139], [3.403, 9.661, 11.223], [7.026, 10.352, 8.995], [7.934, 3.821, 11.392], [10.148, 4.714, 15.692], [3.435, 4.864, 10.926], [1.548, 3.109, 10.485], [5.224, 0.85, 7.011], [3.758, 9.966, 8.697], [1.327, 0.979, 12.026], [5.86, 5.146, 10.464], [0.204, 5.249, 5.202], [0.657, 6.54, 7.44], [3.393, 8.8, 9.829], [5.748, 2.313, 6.49], [8.938, 1.489, 10.33], [3.034, 9.721, 17.581], [6.192, 9.52, 21.226], [7.9, 2.497, 24.792], [1.586, 2.481, 17.508], [1.966, 5.976, 19.157], [2.217, 2.629, 19.526], [5.024, 7.968, 20.702], [8.763, 7.261, 18.682], [6.286, 2.515, 21.135], [2.65, 6.001, 24.786], [9.959, 7.78, 20.575], [10.341, 2.5, 24.735], [1.26, 0.644, 19.371], [7.902, 5.995, 24.787], [2.643, 9.5, 24.79], [10.295, 7.752, 22.778], [9.046, 7.749, 24.365], [9.382, 1.54, 18.454], [6.459, 9.496, 23.265], [0.936, 2.573, 21.117], [9.047, 0.746, 24.367], [8.639, 4.281, 19.046], [7.572, 4.243, 22.976], [0.833, 7.784, 18.973], [6.725, 5.917, 17.215], [3.793, 0.748, 24.365], [5.046, 0.747, 22.78], [7.575, 0.744, 22.979], [4.906, 4.052, 20.718], [5.046, 7.746, 22.778], [3.794, 7.75, 24.362], [3.796, 4.249, 24.367], [10.113, 0.716, 20.614], [6.771, 2.234, 17.006], [10.03, 0.052, 14.053], [1.21, 6.002, 23.259], [7.352, 5.817, 19.34], [8.783, 6.059, 20.878], [6.46, 5.996, 23.264], [7.574, 7.748, 22.977], [5.046, 4.247, 22.782], [10.297, 0.748, 22.779], [1.006, 9.344, 21.159], [10.342, 6.001, 24.732], [3.532, 2.403, 14.284], [6.153, 4.086, 19.167], [3.718, 0.071, 13.755], [2.324, 7.752, 22.971], [2.325, 0.751, 22.974], [3.287, 7.363, 19.827], [6.459, 2.494, 23.265], [7.507, 2.47, 19.165], [1.207, 9.501, 23.26], [4.08, 1.98, 12.048], [5.108, 0.791, 20.643], [10.338, 9.501, 24.735], [1.21, 2.5, 23.262], [2.648, 2.5, 24.791], [6.108, 7.62, 19.057], [8.936, 7.561, 14.851], [3.787, 1.702, 16.172], [5.939, 5.978, 21.044], [5.084, 9.496, 24.733], [9.047, 4.245, 24.363], [5.09, 2.496, 24.739], [5.092, 6.0, 24.738], [7.895, 9.497, 24.798], [2.324, 4.25, 22.976], [0.918, 6.027, 21.034], [9.959, 4.257, 20.63], [10.296, 4.246, 22.777], [2.183, 9.29, 19.428], [6.999, 5.866, 13.932], [1.235, 4.564, 15.49], [7.159, 2.425, 15.205], [3.32, 4.497, 19.573], [0.062, 1.638, 16.949], [1.434, 10.388, 13.586], [4.502, 0.452, 17.308], [0.834, 4.256, 19.159], [9.198, 7.784, 16.867], [5.761, 7.502, 17.067], [3.704, 2.395, 20.984], [7.35, 8.508, 16.65], [4.282, 7.418, 10.219], [9.65, 3.226, 16.185], [2.753, 5.735, 15.346], [2.764, 6.106, 17.188], [8.898, 2.38, 20.753], [4.727, 0.265, 12.166], [3.966, 1.438, 18.837], [9.84, 5.906, 16.755], [9.085, 9.56, 20.407], [6.458, 0.788, 19.196], [8.706, 6.991, 12.34], [1.707, 1.29, 14.76]]}, "structure_after_r2SCAN": {"cell_angstrom": [10.5, 10.5, 30.0], "elements": "Si Si O O O O Si Si O Si Si Si O O Si O O O O O Si Si Si O Si Si O O Si Si O Si O O O O O Si Si O O O O O O O O O O O Si O Si O O O Si O O O Si O O O O O O O O Si Si O O O O O Hf Hf Hf O O O Hf O O O O O Hf O Hf O Hf O O O O Hf O O Hf O Hf Hf Hf O O Hf Hf O Hf O O O O O Hf O O O O O Hf Hf Hf O Hf O Hf O O O O O O Hf O O O O O Hf O Hf O O Te O Te Te Te O Te Te O O O O Te O O Te O O O O O O", "tags": "111011101000100000101010100111110001000011100110010010100101111001100101112111111212122221212121122212221112112222121112212121122211112222221121111111111111111111111111", "positions_angstrom": [[5.685, 6.774, 13.586], [7.862, 1.291, 9.122], [1.648, 5.613, 9.399], [2.651, 1.291, 7.198], [5.012, 7.2, 14.965], [8.245, 9.534, 12.366], [4.563, 5.949, 10.993], [8.625, 1.405, 6.089], [6.303, 7.974, 12.634], [2.862, 2.906, 7.129], [1.826, 6.92, 8.482], [10.411, 3.842, 6.039], [9.331, 4.894, 14.234], [6.499, 3.457, 7.362], [7.624, 4.631, 7.406], [4.256, 3.054, 6.207], [7.015, 5.874, 6.582], [8.949, 10.359, 5.666], [7.615, 0.404, 14.858], [7.37, 8.236, 5.54], [8.48, 0.178, 13.483], [3.783, 0.12, 7.236], [2.403, 4.263, 9.836], [3.461, 9.398, 6.205], [7.72, 8.102, 11.844], [7.291, 8.768, 8.747], [8.755, 1.414, 7.732], [2.186, 3.287, 13.073], [1.278, 2.583, 11.989], [8.838, 2.437, 11.621], [8.046, 1.55, 12.709], [7.048, 4.08, 10.107], [2.096, 7.242, 5.336], [6.136, 8.044, 7.857], [7.091, 1.838, 5.603], [4.56, 6.183, 12.592], [9.135, 4.276, 6.952], [0.604, 6.722, 5.823], [6.324, 7.329, 6.393], [3.176, 3.6, 8.587], [3.656, 9.53, 20.394], [5.537, 2.07, 14.218], [6.799, 2.496, 9.569], [7.843, 4.937, 8.97], [9.776, 2.42, 5.457], [7.521, 8.112, 10.22], [1.89, 8.246, 9.436], [1.421, 3.504, 6.622], [3.222, 7.095, 7.658], [10.216, 2.86, 12.284], [3.409, 7.758, 6.18], [8.639, 8.682, 7.788], [8.468, 6.201, 13.819], [4.869, 7.239, 5.671], [3.819, 4.209, 15.155], [10.0, 7.893, 5.558], [8.78, 8.806, 6.139], [3.452, 9.606, 11.215], [7.026, 10.352, 8.995], [8.009, 3.805, 11.371], [10.068, 4.555, 15.655], [3.448, 4.817, 10.89], [1.479, 3.128, 10.472], [5.224, 0.85, 7.011], [3.758, 9.966, 8.697], [1.38, 0.914, 11.949], [5.888, 5.13, 10.511], [0.204, 5.249, 5.202], [0.657, 6.54, 7.44], [3.406, 8.778, 9.821], [5.748, 2.313, 6.49], [8.975, 1.464, 10.302], [2.824, 9.595, 17.505], [6.002, 9.351, 21.18], [7.708, 2.322, 24.753], [1.449, 2.35, 17.483], [1.79, 5.803, 19.141], [2.056, 2.468, 19.515], [4.842, 7.793, 20.669], [8.625, 7.073, 18.63], [6.114, 2.347, 21.08], [2.458, 5.827, 24.747], [9.793, 7.604, 20.551], [10.149, 2.325, 24.696], [1.07, 0.475, 19.301], [7.71, 5.821, 24.748], [2.451, 9.326, 24.751], [10.103, 7.578, 22.74], [8.854, 7.574, 24.326], [9.234, 1.378, 18.4], [6.267, 9.322, 23.226], [0.753, 2.385, 21.078], [8.855, 0.571, 24.328], [8.47, 4.109, 19.002], [7.38, 4.068, 22.937], [0.662, 7.609, 18.921], [6.611, 5.812, 17.142], [3.601, 0.573, 24.326], [4.853, 0.572, 22.742], [7.382, 0.57, 22.94], [4.741, 3.885, 20.678], [4.854, 7.571, 22.739], [3.601, 7.575, 24.323], [3.604, 4.074, 24.328], [9.942, 0.534, 20.584], [6.698, 2.09, 16.951], [10.013, 0.072, 13.93], [1.018, 5.827, 23.22], [7.182, 5.646, 19.297], [8.602, 5.884, 20.833], [6.268, 5.821, 23.225], [7.381, 7.573, 22.938], [4.853, 4.072, 22.743], [10.105, 0.573, 22.74], [0.842, 9.177, 21.103], [10.15, 5.826, 24.693], [3.505, 2.343, 14.305], [5.98, 3.923, 19.11], [3.697, 0.006, 13.732], [2.131, 7.577, 22.932], [2.133, 0.576, 22.935], [3.106, 7.197, 19.794], [6.267, 2.319, 23.226], [7.335, 2.308, 19.127], [1.015, 9.326, 23.221], [4.092, 1.902, 11.988], [4.941, 0.614, 20.6], [10.145, 9.326, 24.696], [1.018, 2.325, 23.223], [2.456, 2.326, 24.752], [5.954, 7.453, 19.031], [8.814, 7.395, 14.848], [3.704, 1.621, 16.169], [5.766, 5.798, 21.0], [4.892, 9.322, 24.694], [8.855, 4.07, 24.324], [4.898, 2.322, 24.7], [4.9, 5.826, 24.699], [7.703, 9.322, 24.759], [2.132, 4.075, 22.937], [0.742, 5.869, 20.995], [9.777, 4.075, 20.597], [10.104, 4.071, 22.738], [2.006, 9.119, 19.374], [6.909, 5.735, 13.845], [1.155, 4.414, 15.397], [7.109, 2.318, 15.182], [3.141, 4.332, 19.562], [-0.051, 1.466, 16.95], [1.405, 10.34, 13.517], [4.306, 0.291, 17.278], [0.656, 4.087, 19.138], [9.099, 7.615, 16.852], [5.675, 7.408, 17.031], [3.534, 2.226, 20.952], [7.275, 8.386, 16.66], [4.277, 7.372, 10.169], [9.588, 3.062, 16.149], [2.633, 5.616, 15.344], [2.613, 5.93, 17.169], [8.722, 2.197, 20.706], [4.742, 0.214, 12.186], [3.788, 1.268, 18.798], [9.796, 5.759, 16.711], [8.914, 9.377, 20.379], [6.273, 0.63, 19.124], [8.682, 6.874, 12.319], [1.675, 1.223, 14.691]]}, "run_times": ["melt and quench of 2 cells with the learned potential PET-MAD, 64 runs (168 atoms): 2,813 to 6,024 s each on 4 vCPUs (AMD EPYC, Intel Xeon).", "r²SCAN relaxation, 128 runs (168 atoms): 122 to 810 s each on 16 vCPUs (AMD EPYC, Intel Xeon).", "HSE06 single point, 4 runs (168 atoms): 427 to 714 s each on 16 vCPUs (AMD EPYC, Intel Xeon)."]}